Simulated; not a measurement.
{"formula": "ZrCu9In2", "space_group": "R-3m", "property": "plasma frequency and Fermi velocity", "method": {"name": "r²SCAN", "program": "The DFT code and BoltzTraP2 26.3.1", "known_error": "In our tests on 28 metals, its plasma frequencies missed the measured ones by 13% in the median and were mostly too high, most of all in the magnets Fe and FeSn, at 1.7 and 2.6 times the measured."}, "notes": ["BoltzTraP2 interpolated the bands from 968 irreducible k-points. The sums over the Fermi surface are at 300 K, without spin–orbit coupling. The plasma frequency is Drude's, unscreened. All electrons are taken to have one mean free path λ, which isn't calculated. Correlations that make electrons heavier are left out."], "structure": {"cell": {"a": 4.92, "c": 24.048}, "sites": [["Zr", "3a", 0, 0, 0], ["Cu", "3b", 0, 0, 0.5], ["Cu", "6c", 0, 0, 0.3338], ["Cu", "18h", 0.1651, 0.8349, 0.2502], ["In", "6c", 0, 0, 0.1386]], "relaxed_in": "r²SCAN", "starting_structure": "a calculated one from the Alexandria database"}, "values": {"plasma_frequency_eV": 4.04, "rms_fermi_velocity_1e5_m_per_s": 4.16, "resistivity_times_mean_free_path_1e-16_ohm_m2": 14.0, "lowest_plasma_frequency_eV": 3.67, "highest_plasma_frequency_eV": 4.21, "resistivity_times_mean_free_path_along_best_axis_1e-16_ohm_m2": 13.1, "resistivity_times_mean_free_path_along_worst_axis_1e-16_ohm_m2": 16.2}, "ground_state": {"method": "r²SCAN", "program": "dft", "energy_above_hull_meV_per_atom": 27, "magnetic_order": "none"}, "notes_on_the_results": {"notes": ["The plasma frequency is 4.21 eV in the ab plane and 3.67 along c, with a root mean square of 4.04. On their own k-mesh, these sums have 0.50 states per eV and atom at the Fermi level.", "The resistivity times λ is 13.1 × 10⁻¹⁶ Ω m² in the ab plane and 16.2 along c, with a harmonic mean of 14.0."]}, "run_times": {"this_property": ["r²SCAN single point with band energies (12 atoms, 256 k-points, bands at 58 k-points): 23 s on 4 vCPUs (Intel Xeon).", "r²SCAN single point with band energies, 7 runs (12 atoms, 256 k-points): from 11 s (bands at 132 k-points) to 85 s (bands at 320 k-points) on 16 vCPUs, summing to 3.2 min.", "BoltzTraP2, band interpolation and Boltzmann transport, 4 runs (12 atoms, 5 bands): from 4 s (132 irreducible k-points) to 10 s (968 irreducible k-points) on 4 vCPUs (Intel Xeon), summing to 26 s.", "Together these used 54 vCPU-minutes."]}}